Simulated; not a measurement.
{"formula": "NiCuSn", "space_group": "P4_2/mmc", "property": "optical response and colour of a metal", "method": {"name": "r²SCAN", "program": "dft", "known_error": "In our tests on 21 metals, its reflectance near 633 nm missed the measured one by 4 percentage points in the median, but by 19 to 28 in copper, TiN and AuAl₂, and in an earlier test by 38 in VN."}, "notes": ["The spectrum is that of independent particles, without local fields or spin–orbit coupling. The free electrons' damping isn't calculated, but taken as 0.1 eV. The transitions between bands are smeared by 0.1 eV, and their lifetimes, which would smooth peaks and dips, are left out.", "A reflectance is a flat surface's at normal incidence, and the colour is that of its mirror reflection in daylight. They and ε are means over polarisations. The film is free-standing and has that mean ε, and the sunlight is AM1.5G. The sphere is far smaller than the wavelength, and a value for a range is a mean over photon energy. The dip is the lowest clear local minimum from 390 to 750 nm, and its place is only rough.", "r²SCAN puts the filled d bands of Cu too high, so any transitions from them begin too low, in a true metal by some tenths of an eV.", "The lowest plasmon is taken as the first energy at which ε₁ rises through zero with an ε₂ under 2, or under 5 if that zero is sharp. The strongest peak of energy loss can lie far higher. Over 8 eV ε₁ often grazes zero, so the plasmon can be many eV wide, and another zero could have counted. Its energy hasn't been tested against measurement."], "values": {"unscreened_plasma_energy_of_free_electrons_eV": 6.06, "least_unscreened_plasma_energy_over_polarisations_eV": 5.05, "polarisation_of_plasmon_and_onset": "across c", "lowest_plasmon_eV": 14.04, "interband_onset_eV": null, "reflectance_percent": {"450 nm": 46, "550 nm": 45, "633 nm": 44, "650 nm": 44}, "permittivity_at_633_nm": {"ε1": 2.7, "ε2": 12}, "dip_in_reflectance": {"wavelength_nm": 580, "reflectance_percent": 42}, "interband_ε2": {"0.5 eV": 24, "0.75 eV": 25, "1 eV": 21, "1.25 eV": 12, "1.5 eV": 6.9, "2 eV": 12, "3 eV": 11, "5 eV": 8.0}, "colour_CIELAB": {"L*": 73, "a*": -1, "b*": -2, "C*": 2}, "sunlight_absorbed_by_an_opaque_piece_percent": 39, "daylight_through_a_10_nm_film_percent": 31, "width_of_hyperbolic_range_eV": 0.0, "absorption_of_a_small_sphere_in_water_um2_per_um3": {"400 to 700 nm": 20, "700 to 1350 nm": 7.9}, "mean_interband_ε2_from_800_to_2500_nm": 17}, "structure": {"cell": {"a": 4.246, "c": 5.374}, "sites": [["Ni", "2e", 0, 0, 0.25], ["Cu", "2c", 0, 0.5, 0], ["Sn", "2d", 0, 0.5, 0.5]], "relaxed_in": "r²SCAN", "starting_structure": "a calculated one from the Alexandria database"}, "ground_state": {"method": "r²SCAN", "program": "dft", "energy_above_hull_meV_per_atom": 92, "magnetic_order": "none"}, "notes_on_the_results": {"notes": ["The free electrons' plasma energy is 6.06 eV (6.5 across c and 5.0 along c). The plasmon is given for light polarised across c, where the crystal conducts best. That polarisation's ε₁ first rises through zero at 2.09 eV, but with an ε₂ of 8.0 that is too damped to count as a plasmon. The lowest zero that is sharp, or has little loss, is the plasmon at 14.04 eV.", "Up to 8 eV, the mean ε₂ of the transitions between bands has a local peak of 16 at 2.3 eV. For light polarised across c, the ε₂ of the transitions between bands is already over 1 at 0.3 eV, the lowest energy that is looked at, so no onset is given. A clear window, in which it stays under 1 just above the plasmon, is looked for only where the plasmon lies under 5 eV.", "At 633 nm, by axis, ε is −1.3 + 7.9i across c and 11 + 21i along c. Depending on the polarisation, it reflects 42% across c and 49% along c, a contrast of 7 points.", "Between 0.5 and 5 eV, a small sphere of it in water absorbs with its most prominent peak at 1.77 eV, where its cross-section for each volume is 23 μm² per μm³ and ε is −4.4 + 6.0i for the polarisation that absorbs most. By 5 eV that cross-section has risen further, to 64. The sphere's plasmon needs ε₁ near −3.5 and a small ε₂.", "From 2.31 eV to 3.13 eV, ε₁ is negative for one polarisation and positive for another, and that is the widest of several such stretches. But to count as hyperbolic it has to be larger in size than ε₂ in both, and no such range is 0.05 eV wide. Within that stretch it comes nearest at 2.48 eV, where ε is 1.9 + 11i across c and −6.9 + 20i along c."]}, "run_times": {"this_property": ["r²SCAN single point with independent-particle optics (6 atoms, 588 k-points, 294-point k-mesh for the optics, 94 bands, k·p interpolation between the k-points): 59 s on 4 vCPUs (Intel Xeon)."]}}